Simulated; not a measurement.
{"material": "amorphous Sn₆₅Zn₃₅ oxide", "nominal_atomic_percent": {"O": 62.26, "Sn": 24.53, "Zn": 13.21}, "how_its_cells_were_made": "The learned potential PET-MAD-S 1.6 cooled 6 melts of about 98 atoms (starting temperature 3200 to 4000 K) at 72 to 210 K/ps, with its pressure corrected to DFT's, to 45% of their starting temperature, and then to 300 K in a few ps. VASP, in r²SCAN+rVV10 without spin, then relaxed each glass's atoms and volume at 0 K. Springs kept the hot anions from pairing. So fast a quench leaves more disorder than a real glass has, and the composition may really crystallise or unmix.", "cell": "Number 1 of 6. One cell's values scatter about the glass's.", "atoms_in_the_cell": {"O": 61, "Sn": 24, "Zn": 13}, "structure": {"method": "A learned potential's quench, last relaxed in r²SCAN+rVV10 by our DFT code.", "cubic_cell_side_angstrom": 10.635, "positions_angstrom": {"O": [[8.37, 0.83, 2.35], [1.07, 10.01, 6.14], [6.54, 2.8, 2.84], [4.65, 2.87, 7.98], [10.41, 0.22, 3.91], [6.27, 5.43, 9.29], [1.65, 2.11, 5.61], [0.38, 8.11, 3.76], [7.65, 1.75, 10.29], [6.58, 2.22, 5.75], [3.57, 4.67, 0.77], [1.62, 4.23, 3.8], [2.25, 6.13, 5.46], [0.27, 7.38, 7.16], [7.35, 4.86, 1.15], [6.17, 8.17, 8.94], [2.72, 9.75, 1.74], [8.99, 7.36, 0.21], [9.52, 2.2, 5.85], [10.41, 1.64, 0.12], [3.44, 5.38, 8.57], [7.45, 3.36, 7.86], [1.83, 3.35, 8.97], [4.34, 3.2, 5.34], [5.36, 0.15, 1.11], [0.98, 6.16, 9.39], [10.15, 9.96, 1.02], [3.96, 10.61, 6.43], [1.2, 9.19, 9.1], [7.47, 9.73, 0.14], [6.8, 0.04, 8.09], [4.86, 5.7, 6.35], [10.0, 5.32, 4.83], [0.86, 4.41, 0.89], [1.65, 1.53, 2.45], [3.11, 7.77, 7.54], [3.83, 9.89, 9.39], [5.51, 3.19, 0.07], [6.37, 0.04, 4.03], [9.18, 9.32, 8.67], [0.84, 7.78, 0.68], [8.7, 7.82, 5.83], [3.82, 0.49, 3.81], [6.04, 8.28, 6.24], [8.51, 6.81, 8.32], [3.5, 7.34, 0.14], [9.85, 3.07, 2.75], [5.18, 8.11, 3.76], [2.47, 6.49, 2.54], [8.41, 10.38, 6.09], [4.04, 2.78, 2.57], [5.06, 5.43, 3.45], [0.09, 4.75, 7.3], [1.92, 0.92, 8.07], [6.01, 7.5, 1.22], [8.23, 8.73, 3.04], [9.17, 4.31, 10.12], [10.02, 6.17, 2.37], [3.15, 1.81, 0.02], [9.56, 1.26, 8.28], [7.32, 5.32, 5.79]], "Sn": [[3.71, 3.6, 9.62], [7.94, 1.53, 7.05], [3.54, 0.91, 1.76], [2.62, 9.67, 7.58], [5.78, 10.08, 9.76], [5.84, 3.95, 6.67], [9.48, 4.52, 1.47], [10.29, 7.71, 9.19], [9.23, 5.95, 6.54], [9.04, 0.23, 10.06], [10.34, 1.17, 2.1], [8.4, 10.46, 4.08], [9.9, 8.18, 1.99], [5.42, 4.19, 1.88], [5.98, 6.68, 4.97], [0.35, 1.18, 6.8], [5.33, 1.86, 4.16], [2.02, 6.04, 0.59], [7.66, 8.77, 7.34], [2.42, 8.97, 0.02], [7.27, 3.71, 9.84], [1.87, 6.08, 7.44], [0.95, 6.16, 3.87], [7.12, 6.92, 10.32]], "Zn": [[4.93, 9.62, 5.07], [1.85, 0.62, 4.32], [10.52, 8.6, 5.58], [1.43, 1.65, 9.83], [3.37, 4.72, 4.63], [0.17, 4.2, 9.16], [3.35, 1.93, 6.76], [10.61, 3.43, 4.71], [4.75, 6.83, 8.17], [2.1, 3.45, 2.12], [6.85, 1.47, 1.41], [4.27, 7.23, 2.23], [6.49, 9.15, 2.14]]}}, "density": {"method": "The volume that VASP's r²SCAN+rVV10 gave after the learned potential's quench.", "known_error": "It was 4% from the measured density (root mean square) in 45 oxide glasses and dense films.", "g_per_cm3": 6.45}, "thermal_conductivity": {"method": "Calculated by the harmonic theory of Allen and Feldman, in r²SCAN+rVV10 without spin, by our plane-wave PAW DFT code. That relaxed the cell's atoms again at its volume, to 0.003 eV/Å, and found its force constants by perturbation theory, at 500 eV and Γ. They were interpolated to 4×4×4 wavevectors, with the long-ranged forces of the Born charges. A mode's diffusivity sums its couplings to the others by the heat flux, and we gave that sum's delta function a Gaussian's standard deviation of 1.1 meV, which is four spacings of the lower half of the modes. The modes have Bose–Einstein statistics, and the structure is frozen at every temperature. Anharmonicity, the long free paths of sound waves, any electrons' heat and a film's interfaces are left out.", "known_error": "It usually reads low, and it failed its check on films. For about 55 bulk oxide glasses at room temperature, it gave a median 0.8 of the measured value, and 0.65 to 1.1 for eight in ten. About a quarter of those were measured as diffusivities, which we multiplied by our own heat capacities. For 19 oxide and nitride films the median was 0.8 too, but that range was 0.5 to 1.6, and it predicted the changes between one laboratory's films no better than assuming none. In–Zn and In–Ga–Zn oxides read 0.45 to 0.75, and no oxide of Hf or Zr could be checked. Other temperatures are nearly unchecked, and the cold values can be much lower still, as Si₃N₄'s was at 100 K.", "at_300_k_w_per_m_k": 0.838, "along_x_y_and_z_at_300_k_w_per_m_k": [0.837, 0.81, 0.866], "by_temperature_w_per_m_k": {"100 K": 0.45, "150 K": 0.602, "200 K": 0.71, "250 K": 0.785, "300 K": 0.838, "400 K": 0.902, "500 K": 0.937, "600 K": 0.958}}, "dielectric_response": {"method": "Perturbation theory in r²SCAN+rVV10 by our DFT code, on a shifted 2×2×2 mesh, with the ions' part from the harmonic modes at Γ. One soft mode can dominate that part in a cell.", "known_error": "These weren't themselves checked against measurements. In 356 oxide cells both constants were a median 2% above those of a method in VASP, whose static constant erred by about 25% against measured oxides. That one was 1.6 to 1.8 times too high for five of nine films with much La or Zr, and only 0.4 to 0.6 of the four highest measured constants, those of Nb₂O₅, SrTa₂O₆, LaLuO₃ and a bismuth borate.", "electronic_dielectric_constant": 4.4, "static_dielectric_constant": 17.1, "mean_born_charges_e": {"O": -2.08, "Sn": 4.05, "Zn": 2.27}}, "notes_on_the_results": {"remarks": ["1 of the 6 melts showed Bragg peaks at first, and ended amorphous only when cooled again, faster."]}, "run_times": ["r²SCAN+rVV10 relaxation, perturbation theory with a field and Allen–Feldman sums in our DFT code (98 atoms): 582 s on 16 vCPUs (AMD EPYC)."]}